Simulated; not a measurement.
{"formula": "Sr2ThZrN4", "space_group": "P2/m", "property": "effective masses", "method": {"name": "r²SCAN without spin–orbit coupling or phonons, as the bare bands' conductivity masses, averaged over each edge's carriers at 300 K", "program": "The DFT code and BoltzTraP2 26.3.1", "known_error": "We have no test on the bands of thorium, whose masses depend strongly on the functional."}, "notes": ["A carrier's mass is the harmonic mean over directions.", "The distance to the next band is the least at one k-point, among the states within 0.1 eV of the edge.", "In reality an actinide's 5f bands are much changed by spin–orbit coupling and by correlation, which are left out, so the figures for any edge that is made of them are only a rough guide.", "Coordinates of k are in the reciprocal axes of the conventional cell.", "The remaining notes are on the crystal's structure and ground state.", "The ground state's two gaps alone don't show whether spin–orbit coupling has inverted the bands.", "With spin–orbit coupling a gap in r²SCAN is usually too narrow, unless the bands are inverted, so it needn't be nearer the real one than the gap without."], "caution": "Some of these results are doubtful; see the notes after them.", "values": {"electron_mass_mₑ": 0.36, "electron_masses_by_direction_mₑ": {"at 6° from a": 0.3, "at 6° from the normal to the ab plane": 0.38, "along b": 0.44}, "electron_density_of_states_mass_mₑ": 0.47, "effective_density_of_conduction_states_at_300_K_per_cm3": 8e+18, "conduction_bottom_at": "zone-boundary point k = (0.5, 0.5, −0.5)", "distance_to_the_next_conduction_band_eV": 0.21, "hole_mass_mₑ": 0.44, "hole_masses_by_direction_mₑ": {"along a": 0.24, "along b": 0.56, "normal to the ab plane": 1.1}, "hole_density_of_states_mass_mₑ": 0.48, "effective_density_of_valence_states_at_300_K_per_cm3": 8.3e+18, "valence_top_at": "zone-boundary point k = (0.5, 0.5, −0.5)", "distance_to_the_next_valence_band_eV": 0.26}, "structure": {"cell": {"a": 6.159, "b": 3.559, "c": 6.326, "beta": 108.79}, "sites": [["Sr", "1a", 0, 0, 0], ["Sr", "1e", 0.5, 0.5, 0], ["Th", "1f", 0, 0.5, 0.5], ["Zr", "1g", 0.5, 0, 0.5], ["N", "2m", 0.2553, 0, 0.7046], ["N", "2n", 0.2763, 0.5, 0.2946]], "relaxed_in": "r²SCAN", "starting_structure": "a calculated one from the Alexandria database"}, "ground_state": {"method": "r²SCAN", "program": "dft", "energy_above_hull_meV_per_atom": 51, "magnetic_order": "none"}, "notes_on_the_results": {"notes": ["The gap of these bands, 0.43 eV, is well under HSE06's with spin–orbit coupling, 0.81, so a light band's mass is probably too light.", "The remaining notes are on the crystal's structure and ground state.", "In r²SCAN, a gap as narrow as this crystal's is often half the real one, or less."]}, "run_times": {"this_property": ["r²SCAN single point with band energies (8 atoms, 168 k-points, bands at 113 k-points): 14 s on 4 vCPUs (Intel Xeon).", "r²SCAN single point with band energies, 4 runs (8 atoms, 168 k-points): from 8 s (bands at 248 k-points) to 9 s (bands at 320 k-points) on 16 vCPUs (Intel Xeon), summing to 34 s.", "BoltzTraP2, band interpolation and Boltzmann transport (8 atoms, 4 bands, 593 irreducible k-points): 9 s on 4 vCPUs (AMD EPYC).", "Together these used 11 vCPU-minutes."]}}